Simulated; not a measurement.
{"formula": "Zr3InC2", "space_group": "P6_3/mmc", "property": "optical response and colour of a metal", "method": {"name": "r²SCAN", "program": "dft", "known_error": "In our tests on 21 metals, its reflectance near 633 nm missed the measured one by 4 percentage points in the median, but by 19 to 28 in copper, TiN and AuAl₂, and in an earlier test by 38 in VN."}, "notes": ["The spectrum is that of independent particles, without local fields or spin–orbit coupling. The free electrons' damping isn't calculated, but taken as 0.1 eV. The transitions between bands are smeared by 0.1 eV, and their lifetimes, which would smooth peaks and dips, are left out.", "A reflectance is a flat surface's at normal incidence, and the colour is that of its mirror reflection in daylight. They and ε are means over polarisations. The film is free-standing and has that mean ε, and the sunlight is AM1.5G. The sphere is far smaller than the wavelength, and a value for a range is a mean over photon energy.", "The lowest plasmon is taken as the first energy at which ε₁ rises through zero with an ε₂ under 2, or under 5 if that zero is sharp. The strongest peak of energy loss can lie far higher. Over 8 eV ε₁ often grazes zero, so the plasmon can be many eV wide, and another zero could have counted. Its energy hasn't been tested against measurement."], "values": {"unscreened_plasma_energy_of_free_electrons_eV": 3.56, "least_unscreened_plasma_energy_over_polarisations_eV": 1.87, "polarisation_of_plasmon_and_onset": "across c", "lowest_plasmon_eV": 15.96, "interband_onset_eV": null, "reflectance_percent": {"450 nm": 44, "550 nm": 49, "633 nm": 49, "650 nm": 48}, "permittivity_at_633_nm": {"ε1": 6.4, "ε2": 19}, "interband_ε2": {"0.5 eV": 36, "0.75 eV": 28, "1 eV": 21, "1.25 eV": 17, "1.5 eV": 18, "2 eV": 19, "3 eV": 13, "5 eV": 9.2}, "colour_CIELAB": {"L*": 75, "a*": -1, "b*": 4, "C*": 4}, "sunlight_absorbed_by_an_opaque_piece_percent": 49, "daylight_through_a_10_nm_film_percent": 26, "width_of_hyperbolic_range_eV": 0.0, "absorption_of_a_small_sphere_in_water_um2_per_um3": {"400 to 700 nm": 15, "700 to 1350 nm": 6.3}, "mean_interband_ε2_from_800_to_2500_nm": 23}, "structure": {"cell": {"a": 3.363, "c": 20.384}, "sites": [["Zr", "2a", 0, 0, 0], ["Zr", "4f", "1/3", "2/3", 0.1262], ["In", "2b", 0, 0, 0.25], ["C", "4f", "1/3", "2/3", 0.5694]], "relaxed_in": "r²SCAN", "starting_structure": "a calculated one from the Alexandria database"}, "ground_state": {"method": "r²SCAN", "program": "dft", "energy_above_hull_meV_per_atom": 0, "magnetic_order": "none"}, "notes_on_the_results": {"notes": ["The free electrons' plasma energy is 3.56 eV (4.2 across c and 1.9 along c). The plasmon is given for light polarised across c, where the crystal conducts best. That polarisation's ε₁ first rises through zero at 1.27 eV, but with an ε₂ of 17 that is too damped to count as a plasmon. The lowest zero that is sharp, or has little loss, is the plasmon at 15.96 eV.", "Up to 8 eV, the mean ε₂ of the transitions between bands has a local peak of 12 at 4.5 eV. For light polarised across c, the ε₂ of the transitions between bands is already over 1 at 0.3 eV, the lowest energy that is looked at, so no onset is given. A clear window, in which it stays under 1 just above the plasmon, is looked for only where the plasmon lies under 5 eV.", "The absorption of a small sphere of it in water has no strong, clear peak between 0.5 and 5 eV, but rises to 50 μm² per μm³ by 5 eV. The sphere's plasmon needs ε₁ near −3.5 and a small ε₂.", "From 0.3 eV, the lowest energy that is looked at, to 1.27 eV, ε₁ is negative for one polarisation and positive for another, and that is the widest of several such stretches. But to count as hyperbolic it has to be larger in size than ε₂ in both, and no such range is 0.05 eV wide. Within that stretch it comes nearest at 0.48 eV, where ε is −43 + 59i across c and 16 + 22i along c."]}, "run_times": {"this_property": ["r²SCAN single point with independent-particle optics (12 atoms, 507 k-points, 90 empty bands): 37 min on 4 vCPUs (AMD EPYC)."]}}